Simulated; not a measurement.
{"title": "H₂O adding across the Si–N back bond (to *NH) of (*N)₂(*NH)SiCl, on β-Si₃N₄(0001) with 6.0 Cl and 6.0 NH per nm²", "sort": "addition across a back bond", "process": "chemical etching, by neutral molecules or atoms in a vacuum, with no ions, light or solvent", "equation": "(*N)₂(*NH)SiCl + H₂O(g) → (*N)₂SiCl(OH)···*NH₂", "notation": "A star marks an atom that is bound to the rest of the solid, a dot a dangling bond, and (g) one molecule or atom in the gas.", "surface": "β-Si₃N₄(0001) with 6.0 Cl and 6.0 NH per nm².", "molecules": ["H₂O, water"], "series": [{"series": "A molecule breaks one of a surface atom's bonds (the proton's relay: none; the surface: β-Si₃N₄(0001) with 6.0 Cl and 6.0 NH per nm²; the site: 1; the bond: to *NH (a back bond); the atom's end groups: Cl; the atom's bonds to the solid: 3)", "what_changes": "the etchant", "here": "H₂O"}, {"series": "A molecule breaks one of a surface atom's bonds (the etchant: H₂O; the proton's relay: none; the surface: β-Si₃N₄(0001) with 6.0 Cl and 6.0 NH per nm²; the site: 1; the atom's end groups: Cl; the atom's bonds to the solid: 3; the kind of bond: one to the solid)", "what_changes": "the bond", "here": "to *NH (a back bond)"}, {"series": "A molecule breaks one of a surface atom's bonds (the etchant: H₂O; the proton's relay: none; the atom's end groups: Cl; the atom's bonds to the solid: 3; the kind of bond: one to the solid)", "what_changes": "the surface and its site, and where an atom has unlike bonds the one that breaks", "here": "β-Si₃N₄(0001) with 6.0 Cl and 6.0 NH per nm²; site 1; (*N)₂(*NH)SiCl; bond to *NH (a back bond)"}, {"series": "A molecule breaks one of a surface atom's bonds (the etchant: H₂O; the proton's relay: none; the surface: β-Si₃N₄(0001) with 6.0 X and 6.0 NH per nm²; the site: 1; the bond: to *NH (a back bond); the atom's end groups: X; the atom's bonds to the solid: 3)", "what_changes": "the halogen X", "here": "Cl"}], "method": {"slab": "The slab was cut from the bulk crystal, with five atomic planes. Its lowest layers are held at the bulk's places, and their cut bonds are capped with H. Its top was annealed with the learned potential PET-MAD-S 1.6, and r²SCAN+rVV10 then chose among several forms. For this record DFT relaxed all but the 60 held atoms of the slab's 141 (Si₄₅N₆₀H₂₇Cl₉), in a periodic cell of 13.16 by 13.16 Å at 120° (1.50 nm²) that is 25 Å high. The cell's sides and the held atoms' places were set beforehand, with our DFT code, another plane-wave PAW code.", "dft": "Plane-wave PAW DFT in VASP 6.6.1, with a cutoff of 500 eV, the Γ point alone, Gaussian smearing of 0.01 eV and a dipole correction. Each gas is one molecule in a box, at the same cutoff. The PAW datasets are VASP's Cl_h, H_GW, N_GW_new, O_GW_new and Si, whose projectors are applied in real space on slabs. Structures were converged on r²SCAN+rVV10's own forces, to 0.03 eV/Å unless a doubt says otherwise, by our optimiser, in which a learned potential only chooses the next point. Each energy is then a single point from a fresh start, with its total moment held at a whole number. Where a closed shell on a slab had orbitals that polarise easily, or a narrow gap, a start with opposed moments was tried too, and a triplet if that won, if the gap was narrow or, in r²SCAN+rVV10, if one atom had filled and empty levels close together. A molecule with a small gap was tried at other total moments. Other methods began from r²SCAN+rVV10's moments, and on a slab kept an open shell's total. The lowest state is given, and that search can miss a lower one. The values in HSE06-D3(BJ), rev-vdW-DF2 and RPBE are such single points on r²SCAN+rVV10's structures, and not those methods' own minima or saddles. RPBE has no dispersion term, so can put a state that dispersion binds, as it does a large adsorbed molecule, far too high. Short launches in RPBE start each run, seed its spins, and print the charges of r²SCAN+rVV10's orbitals, which they then hold still. Their energies and forces, of which VASP can warn, aren't used. HSE06's exact exchange is on VASP's coarser grid (PRECFOCK = Fast), which by an estimate puts about 1% of such cases off by 0.02 to 0.05 eV, or over 10% of a small value.", "search": "Paths were searched with the potential PET-MAD (PET-MAD-S 1.6, learned from r²SCAN without spin), with D3(BJ) added. From 1 choice of reacting atoms it relaxed 99 poses with the bonds half made, tried to climb from 5 of them to saddles, and drove the bonds from 10 other starts, and found 15 paths, repeats included. 5 of the lowest paths were then tried in DFT. The record gives one that runs downhill from the gas if there is one, and otherwise the lowest, preferring those without side reactions. Each saddle has a negative curvature in DFT, and was followed down on both sides. A lower path, or another reaction altogether, may exist. Any barrier between the gas and the path's start wasn't searched for in DFT. Beside those counts, a second search from 24 new starts, with another learned potential, offered DFT two further paths. The path that is given came from it. The lowest product was also sought by a second search, from new starts.", "clusters": "A value “on a cluster” is the slab's in HSE06-D3(BJ), plus the named method's less HSE06-D3(BJ)'s on H10ClN3OSi2, which is cut from each structure around the reacting atoms, with H on its 7 cut bonds. A gas is its own cluster. Those runs are PySCF's, all-electron and scalar-relativistic (X2C), with density fitting and no counterpoise correction. The functionals are in x2c-TZVPPall with added diffuse functions, and the VV10 and rVV10 terms are evaluated on densities that were converged without them. CCSD(T) is on restricted Hartree–Fock orbitals in x2c-TZVPPall, with a frozen core, and without the empty natural orbitals that MP2 and HSE06 hardly fill. MP2 adds those orbitals and the step to x2c-QZVPPall with diffuse functions, without extrapolating. Whatever the cluster leaves out, such as most of a molecule's binding by dispersion, stays the hybrid's. In six steps of deposition, ωB97M-V's values on a cluster lay a mean 0.07 eV (6%) from its values on the whole slab in our DFT code, mostly binding more, and 0.19 eV (25%) for one adsorption.", "zero_point_terms": "They are harmonic, from the vibrations of 10 atoms at and around the reacting bonds, with all the others held. DFT's are from central differences of 0.03 Å, which soften the turning of an X–H, so that a free H₂'s or HF's reads up to about 200i cm⁻¹. "}, "known_errors": ["Where 17 saddles from the same search were set against experiments, mostly for small molecules on silicon and metals, r²SCAN+rVV10's energy from the gas was off by 0.38 eV on average (70% of their mean size), and too low in 16. Against seven measured activation energies of eliminations from silanes, halodisilanes and germanes in the gas, r²SCAN+rVV10 with zero-point terms was off by 0.18 eV on average (8%), and missed our mark on the changes between like reactions (0.28 eV off, or about 100% of their mean size). On those molecules ωB97M-V (7%) and CCSD(T) (5%) met our marks. The highest step of one atom's removal didn't predict the measured activation energies of eight whole etches of Si and SiO₂, and missed our mark. Three of those, all by halogens or their atoms, had a stage for which no path to a stable product was found, and the other five were off by 0.8 eV on average (about 80%). These checks, and any counts of repeated searches, are from calculations in our DFT code, another code. The quickest 26 of 28 steps that were searched afresh in both codes had the same sort of outcome, though in one a search found only a part of the path. Their r²SCAN+rVV10 barriers and other energies differed by a mean 0.018 eV (under 2%), and by at most 0.05 eV but for two reaction energies (0.13 and 0.28 eV), whose searches probably found different products. The other 2 weren't compared.", "In a random 44 steps with a whole barrier, a harder search from another seed moved that by a mean 0.04 eV (3%), and lowered no highest saddle by over 0.05 eV, but in two it found only a barrier 0.3 or 0.5 eV (5 or 48%) higher. Of eight with a partial or stray path, it lowered one by 1.05 eV (75% of those barriers' mean). Of 11 with no barrier, it gave a saddle in one. ", "Energies are electronic ones, extrapolated to no smearing, with no zero-point, thermal or entropy terms and no spin–orbit coupling. They hold for this slab and coverage, and the slab's size wasn't varied for this case."], "doubts": ["Some of these results are doubtful; see the notes after them."], "reacting_bonds": {"mechanism_searched": "The reacting Si atom gains OH, and its N gains H. The learned potential found no product in which those two stay apart, so they may keep a dative bond (···).", "site_and_mechanism": "directly", "bonds_to_form": ["Si85–O142", "N99–H143"], "bonds_to_break": ["O142–H143"], "bonds_free_to_break_or_stay": ["Si85–N99"]}, "outcome": "One saddle was found on the path. The reacting atom loses a halogen on the way, so the path doesn't end in the named product.", "values": [{"quantity": "barrier, on a path to another product", "definition": "The energy of the saddle less that of the adsorbed complex. The path itself starts 0.03 eV above the latter, and no barrier between those two was calculated.", "eV": {"r²SCAN+rVV10": 1.65, "CCSD(T) on a cluster": 1.92, "HSE06-D3(BJ)": 1.77, "rev-vdW-DF2": 1.59, "RPBE": 2.21, "ωB97M-V on a cluster": 1.85}, "agreement": "The slab's 3 methods with dispersion span 0.18 eV, or 11% of r²SCAN+rVV10's value.", "zero_point_term_to_add_eV": {"r²SCAN+rVV10": -0.02}}, {"quantity": "saddle's energy from the gas, on a path to another product", "definition": "The energy of the saddle less that of the reactants apart. It's negative where the saddle lies below the gas's level.", "eV": {"r²SCAN+rVV10": 1.48, "CCSD(T) on a cluster": 1.77, "HSE06-D3(BJ)": 1.61, "rev-vdW-DF2": 1.44, "RPBE": 2.23, "ωB97M-V on a cluster": 1.69}, "agreement": "The slab's 3 methods with dispersion agree on the sign, and span 0.17 eV, or 11% of r²SCAN+rVV10's value. RPBE, without dispersion, has the same sign as r²SCAN+rVV10.", "zero_point_term_to_add_eV": {"r²SCAN+rVV10": 0.02}}, {"quantity": "reverse barrier, with further reactions", "definition": "The energy of the saddle less that of the path's end. It isn't that of the equation as written, since other bonds have changed too (in the path's end, Si85–Cl133 parted).", "eV": {"r²SCAN+rVV10": 1.52, "CCSD(T) on a cluster": 1.59, "HSE06-D3(BJ)": 1.54, "rev-vdW-DF2": 1.4, "RPBE": 1.59, "ωB97M-V on a cluster": 1.57}, "agreement": "The slab's 3 methods with dispersion span 0.14 eV, or 9% of r²SCAN+rVV10's value.", "zero_point_term_to_add_eV": {"r²SCAN+rVV10": -0.11}}, {"quantity": "adsorption energy", "definition": "The energy of the adsorbed complex less that of the reactants apart. It's negative where the gas binds, before it reacts. Only places near the reacting sites were searched.", "eV": {"r²SCAN+rVV10": -0.17, "CCSD(T) on a cluster": -0.15, "HSE06-D3(BJ)": -0.16, "rev-vdW-DF2": -0.15, "RPBE": 0.03, "ωB97M-V on a cluster": -0.15}, "agreement": "The slab's 3 methods with dispersion agree on the sign, and span 0.02 eV, or 12% of r²SCAN+rVV10's value.", "zero_point_term_to_add_eV": {"r²SCAN+rVV10": 0.03}}, {"quantity": "reaction energy, with further reactions", "definition": "The energy of the path's end less that of the reactants apart. It's negative where the step releases energy. The product is the minimum in which this path ends, and may not be the lowest. It isn't that of the equation as written, since other bonds have changed too (in the path's end, Si85–Cl133 parted).", "eV": {"r²SCAN+rVV10": -0.04, "CCSD(T) on a cluster": 0.18, "HSE06-D3(BJ)": 0.08, "rev-vdW-DF2": 0.04, "RPBE": 0.65, "ωB97M-V on a cluster": 0.12}, "agreement": "The slab's 3 methods with dispersion disagree on the sign, and span 0.12 eV. RPBE, without dispersion, has the opposite sign to r²SCAN+rVV10. CCSD(T) on a cluster has the opposite sign to r²SCAN+rVV10. ωB97M-V on a cluster has the opposite sign to r²SCAN+rVV10.", "zero_point_term_to_add_eV": {"r²SCAN+rVV10": 0.12}}, {"quantity": "reaction energy to the lowest product found", "definition": "The same equation's energy, to the lowest product of a separate search over sites and conformers, which a learned potential proposed and DFT relaxed. No path to that product was calculated. This case's series take this value. Its route or site: directly. In it Si85 is bonded to O142, N79, N94, N99 and Cl133; N99 is bonded to H132, H143, Si72 and Si85; O142 is bonded to H144 and Si85; H143 is bonded to N99.", "eV": {"r²SCAN+rVV10": 1.42, "HSE06-D3(BJ)": 1.53, "rev-vdW-DF2": 1.4, "RPBE": 2.18}, "agreement": "The slab's 3 methods with dispersion agree on the sign, and span 0.13 eV, or 9% of r²SCAN+rVV10's value. RPBE, without dispersion, has the same sign as r²SCAN+rVV10."}], "states": {"about": "All of these are r²SCAN+rVV10's, unless a key names another method. An atom's number is its place in the cell, and a bonded neighbour is any atom within about 1.3 times the sum of the covalent radii, which at a saddle can be a mere contact. Energies count from the surface before the step, with any arriving gas far away. An imaginary wavenumber is from DFT's curvature along a direction that the optimiser's model gave, so its size is roughly a lower limit. Stiff vibrations are the harmonic ones above 1300 cm⁻¹, of the atoms around the reacting bonds alone. A slab's gap and edges are those of the whole thin slab at its k-points, surface states and underside included, so they aren't the material's own. Where a molecule has no bound empty level, its LUMO is a state of its box. The dipole is the whole cell's, and is positive where its positive end is on top. Bader's charges are from VASP's smooth valence density, in basins that critic2 found, and in tests lay up to 0.23 e from those of our DFT code (about 6% of Si's, and 10% of H's). ", "in_order": [{"state": "the surface before the step", "is": "a minimum", "lengths_Å": {"Si85–N99": 1.69}, "stiff_vibrations_per_cm": [3522], "bonded_neighbours_Å": {"Si85": "N99 1.69, N94 1.71, N79 1.73, Cl133 2.07", "N99": "H132 1.01, Si85 1.69, Si72 1.70"}, "bader_charges_e": {"Si85": 3.06, "N99": -2.02}, "gap_eV": {"r²SCAN+rVV10": 4.57, "HSE06-D3(BJ)": 4.97}, "band_edges_from_the_vacuum_eV": {"r²SCAN+rVV10": {"highest_filled": -6.42, "lowest_empty": -1.85}, "HSE06-D3(BJ)": {"highest_filled": -7.06, "lowest_empty": -2.09}}, "dipole_e_Å": -1.08, "angles_deg": {"Si85–N99–Si72": 129}}, {"state": "the arriving gas", "is": "a molecule of H₂O", "lengths_Å": {"O142–H143": 0.96}, "stiff_vibrations_per_cm": [1629, 3778, 3882], "bonded_neighbours_Å": {"O142": "H143 0.96, H144 0.96", "H143": "O142 0.96"}, "bader_charges_e": {"O142": -1.25, "H143": 0.62}, "homo_lumo_gap_eV": {"r²SCAN+rVV10": 7.19, "HSE06-D3(BJ)": 7.95}}, {"state": "the adsorbed complex", "is": "a minimum off the path, the lowest that was found with the gas whole, which may lie at another site", "energy_eV": -0.17, "lengths_Å": {"O142–H143": 0.96, "H144–Cl141": 2.61, "O142–Cl138": 3.24}, "stiff_vibrations_per_cm": [1627, 3523, 3744, 3848], "bonded_neighbours_Å": {"Cl138": "Si90 2.06", "Cl141": "Si93 2.08", "O142": "H143 0.96, H144 0.96", "H143": "O142 0.96", "H144": "O142 0.96"}, "bader_charges_e": {"Cl138": -0.75, "Cl141": -0.77, "O142": -1.24, "H143": 0.61, "H144": 0.62, "sum over the atoms from the gas": -0.01}, "gap_eV": {"r²SCAN+rVV10": 4.58, "HSE06-D3(BJ)": 4.97}, "dipole_e_Å": -1.08}, {"state": "the path's start", "is": "a minimum", "energy_eV": -0.14, "lengths_Å": {"Si85–O142": 5.09, "N99–H143": 4.12, "O142–H143": 0.96, "Si85–N99": 1.69}}, {"state": "the saddle", "is": "a saddle", "energy_eV": 1.48, "lengths_Å": {"Si85–O142": 1.88, "N99–H143": 1.24, "O142–H143": 1.22, "Si85–N99": 1.84}, "angles_deg": {"H143–O142–Si85": 76, "N99–Si85–O142": 74, "O142–H143–N99": 130, "Si85–N99–H143": 77}, "imaginary_wavenumber_per_cm": 1010, "stiff_vibrations_per_cm": [1437, 1867, 3444, 3772], "bonded_neighbours_Å": {"Si85": "N79 1.76, N94 1.78, N99 1.84, O142 1.88, Cl133 2.19", "N99": "H132 1.02, H143 1.24, Si72 1.74, Si85 1.84", "O142": "H144 0.96, H143 1.22, Si85 1.88", "H143": "O142 1.22, N99 1.24"}, "bader_charges_e": {"Si85": 3.06, "N99": -1.91, "O142": -1.39, "H143": 0.58, "sum over the atoms from the gas": -0.16}, "gap_eV": {"r²SCAN+rVV10": 4.59, "HSE06-D3(BJ)": 4.97}, "dipole_e_Å": -1.07}, {"state": "the path's end", "is": "a minimum", "energy_eV": -0.04, "lengths_Å": {"Si85–O142": 1.58, "N99–H143": 1.03, "O142–H143": 2.29, "Si85–N99": 1.83}, "stiff_vibrations_per_cm": [1566, 2678, 3254, 3302], "bonded_neighbours_Å": {"Si85": "O142 1.58, N94 1.70, N79 1.72, N99 1.83", "N99": "H132 1.03, H143 1.03, Si72 1.80, Si85 1.83", "O142": "H144 1.02, Si85 1.58", "H143": "N99 1.03"}, "bader_charges_e": {"Si85": 3.12, "N99": -1.8, "O142": -1.51, "H143": 0.51, "sum over the atoms from the gas": -0.35}, "gap_eV": {"r²SCAN+rVV10": 4.23, "HSE06-D3(BJ)": 4.57}, "dipole_e_Å": -1.58, "other_bonds_since_the_reactants": "Si85–Cl133 parted"}]}, "structures": {"about": "Positions in Å of the reacting groups and the atoms that hold them, with the vacuum along +z. The minima and saddles are r²SCAN+rVV10's. The slab is periodic in its plane, so two bonded atoms may be printed a cell apart.", "the path's start": "Si72 -1.16 2.41 11.56; N79 1.98 1.38 11.55; Si85 1.53 2.23 12.98; N94 2.19 3.80 13.06; N99 -0.14 2.39 12.92; H132 -0.60 2.66 13.78; Cl133 2.05 1.35 14.79; O142 -0.19 0.05 17.25; H143 0.10 0.09 16.33; H144 0.57 0.37 17.75", "the saddle": "Si72 -1.20 2.46 11.52; N79 1.95 1.35 11.59; Si85 1.51 2.04 13.14; N94 2.14 3.70 13.07; N99 -0.25 2.56 12.97; H132 -0.56 3.31 13.59; Cl133 2.64 1.54 14.94; O142 0.47 0.57 13.69; H143 -0.34 1.48 13.57; H144 0.64 0.16 14.54", "the path's end": "Si72 -1.21 2.42 11.49; N79 1.94 1.37 11.55; Si85 1.63 2.20 13.02; N94 2.18 3.81 13.05; N99 -0.19 2.39 12.97; H132 -0.46 3.17 13.59; Cl133 4.04 0.23 15.30; O142 1.65 1.42 14.40; H143 -0.47 1.58 13.54; H144 2.49 1.03 14.84"}, "notes_on_the_results": {"doubts": ["The crystal's own narrow channels run straight through the slab, to its held back. Its lowest empty level lies at its back.", "By the path's end, Si85–Cl133 parted too. The equation doesn't show that, and the energies include it."]}, "run_times": ["search for the lowest product with the learned potential PET-MAD and D3(BJ), 2 runs (144 atoms): 364 to 566 s each on 16 vCPUs (AMD EPYC, Intel Xeon).", "search for the step's paths with the learned potential PET-MAD and D3(BJ) (144 atoms): 1,481 s on 16 vCPUs (AMD EPYC).", "starts for a second search with the learned potential PET-MAD and D3(BJ) (144 atoms): 339 s on 8 vCPUs (AMD EPYC).", "searches for saddles and their ends with a learned potential, and not DFT (144 atoms): 56 s on one shared H100.", "single points on a second search's paths with the learned potential PET-MAD and D3(BJ) (144 atoms): 77 s on 4 vCPUs (AMD EPYC).", "first guesses at the step's saddles with the learned potential PET-MAD and D3(BJ) (144 atoms): 267 s on 16 vCPUs (AMD EPYC).", "relaxations with a learned potential, and not DFT (144 atoms): 37 s on one shared H100.", "checks of the proposed structures with the learned potential PET-MAD and D3(BJ) (144 atoms): 33 s on 8 vCPUs (AMD EPYC).", "single points of a molecule or a capped cluster in HSE06-D3(BJ), ωB97M-V, r²SCAN+rVV10, in a triple-zeta basis, in PySCF, 5 runs (3 to 17 atoms): 12 to 116 s each on 8 vCPUs (AMD EPYC).", "CCSD(T) of a molecule or a capped cluster in a triple-zeta basis, with MP2 in a quadruple-zeta one, in PySCF, 2 runs (3 to 14 atoms): 6 to 169 s each on 8 vCPUs (AMD EPYC).", "CCSD(T) of a molecule or a capped cluster in a triple-zeta basis, with MP2 in a quadruple-zeta one, in PySCF, 3 runs (17 atoms): 204 to 334 s each on 16 vCPUs (AMD EPYC, Intel Xeon)."]}